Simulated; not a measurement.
{"formula": "LaFe", "space_group": "R-3m", "property": "electric field gradients and quadrupole couplings", "method": {"name": "r²SCAN+rVV10", "program": "dft", "known_error": "In our tests on 74 crystals, none a known magnet or with a U, 83 quadrupole couplings lay typically 10% from the measured ones, but small ones can be far off, and in four salts with nearly degenerate d orbitals Fe's Mössbauer splittings were mostly 1.6 to 3 times too large."}, "notes": ["The gradients are for atoms at rest. Vzz is the tensor's principal value of largest size. A coupling is the size of eQVzz/h, for the isotope's tabulated quadrupole moment Q (Stone, IAEA, INDC(NDS)-0833, 2021).", "The gradients are those of the magnetic state, whose order, uneven filling of the orbitals or slight distortion can give a site a gradient or an asymmetry that the structure's symmetry forbids. Where it makes a site's atoms differ, the largest is given. An NQR line leaves out the hyperfine field of that order, which would split it.", "The remaining notes are on the crystal's structure and ground state.", "r²SCAN puts the magnetic metals Cr, Fe and Co too low in energy beside many of their compounds, so one that has been made can seem unstable, most of all where that element is among its competing phases.", "r²SCAN+rVV10 can give a metal moments that are too large, or that the real one lacks, and can choose the wrong order."], "caution": "Some of these results are doubtful; see the notes after them.", "structure": {"cell": {"a": 4.206, "c": 19.065}, "sites": [["La", "6c", 0, 0, 0.0963], ["Fe", "6c", 0, 0, 0.3234]], "relaxed_in": "r²SCAN+rVV10", "starting_structure": "a calculated one from the Alexandria database"}, "values": {"sites": {"La": {"Vzz_1e21_V_per_m2": 9.6, "asymmetry": 0.0, "Vzz_axis": "along c", "isotope": "139La", "quadrupole_coupling_size_MHz": 47.8, "highest_NQR_line_MHz": 10.2}, "Fe": {"Vzz_1e21_V_per_m2": 6.68, "asymmetry": 0.0}}}, "ground_state": {"method": "r²SCAN+rVV10", "program": "dft", "energy_above_hull_meV_per_atom": 224, "magnetic_order": "antiferromagnetic"}, "notes_on_the_results": {"notes": ["At Fe, a coarser mesh of k-points may change the gradient by up to a quarter, or by 0.04 × 10²¹ V/m² where it is small.", "The remaining notes are on the crystal's structure and ground state.", "The crystal's relaxation moved far from the starting structure.", "The crystal's strongest bonds, judged by their lengths, formed layers before its relaxation, and now form a three-dimensional network."]}, "run_times": {"this_property": ["r²SCAN+rVV10 single point with electric field gradients, 2 runs (8 atoms, spin-polarised): 27 s (1,024 k-points) and 62 s (2,700 k-points) on 16 vCPUs (AMD EPYC)."]}}